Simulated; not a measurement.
{"material": "amorphous Al₆₀Zr₂₉Lu₁₁ oxide", "nominal_atomic_percent": {"Al": 22.68, "Lu": 4.16, "O": 62.19, "Zr": 10.96}, "how_its_cells_were_made": "The learned potential PET-MAD-S 1.6 cooled 6 melts of about 100 atoms (starting temperature 3400 to 3900 K) at 76 to 87 K/ps, with its pressure corrected to DFT's, to 45% of their starting temperature, and then to 300 K in a few ps. VASP, in r²SCAN+rVV10 without spin, then relaxed each glass's atoms and volume at 0 K. Springs kept the hot anions from pairing. So fast a quench leaves more disorder than a real glass has, and the composition may really crystallise or unmix.", "cell": "Number 3 of 6. One cell's values scatter about the glass's.", "atoms_in_the_cell": {"Al": 24, "Lu": 4, "O": 64, "Zr": 11}, "structure": {"method": "A learned potential's quench, last relaxed in r²SCAN+rVV10 by our DFT code.", "cubic_cell_side_angstrom": 10.689, "positions_angstrom": {"Al": [[0.33, 3.07, 9.44], [10.35, 5.28, 3.51], [9.5, 0.85, 8.9], [6.7, 2.26, 9.31], [9.44, 7.95, 4.54], [5.95, 5.92, 1.37], [0.09, 8.87, 7.98], [0.32, 5.23, 0.95], [7.44, 2.44, 6.79], [1.95, 8.08, 3.25], [8.27, 8.89, 9.89], [8.25, 4.15, 0.47], [4.19, 9.9, 4.42], [1.09, 0.07, 10.6], [1.1, 6.66, 5.76], [4.41, 0.07, 10.16], [5.01, 8.16, 9.54], [8.56, 7.35, 1.91], [5.26, 0.29, 7.41], [4.73, 7.16, 4.08], [5.81, 8.96, 1.75], [1.7, 7.86, 10.57], [8.28, 10.22, 6.53], [3.2, 4.68, 6.67]], "Lu": [[4.59, 2.23, 4.84], [1.82, 1.04, 6.57], [7.4, 4.82, 4.09], [3.25, 8.45, 7.24]], "O": [[6.91, 10.29, 1.79], [0.18, 1.93, 5.13], [8.16, 1.05, 5.75], [4.12, 4.75, 8.24], [6.61, 9.85, 7.02], [0.55, 7.76, 4.41], [2.93, 6.78, 4.01], [3.41, 4.59, 0.99], [9.78, 6.09, 1.85], [0.02, 7.22, 7.05], [3.17, 7.47, 9.56], [2.45, 9.7, 3.82], [7.62, 6.24, 7.31], [0.96, 9.21, 9.67], [1.9, 7.9, 1.57], [10.48, 4.47, 8.25], [2.08, 3.32, 6.8], [5.16, 7.18, 7.85], [3.94, 4.37, 5.09], [9.03, 8.46, 0.69], [2.0, 3.51, 9.92], [2.54, 6.36, 6.71], [1.46, 9.58, 7.04], [7.07, 2.84, 0.2], [6.23, 6.56, 4.9], [1.1, 6.16, 10.33], [2.58, 1.51, 4.61], [8.08, 1.72, 8.33], [8.44, 8.63, 5.8], [9.38, 3.83, 3.45], [4.8, 9.19, 0.33], [8.55, 3.58, 5.95], [4.8, 1.26, 0.82], [4.38, 9.66, 8.61], [7.32, 4.9, 1.82], [1.19, 4.95, 2.5], [0.52, 10.39, 1.53], [4.93, 5.84, 2.79], [0.09, 2.0, 7.85], [5.21, 6.0, 10.43], [6.61, 3.64, 8.13], [1.66, 2.08, 2.0], [8.34, 1.54, 2.19], [5.17, 0.51, 3.7], [9.62, 10.23, 7.67], [4.22, 2.99, 2.71], [3.89, 0.06, 6.23], [0.02, 1.39, 10.13], [6.77, 7.44, 1.67], [10.03, 3.93, 0.18], [9.94, 0.23, 3.62], [4.61, 8.41, 5.53], [9.46, 8.01, 8.93], [8.01, 5.39, 9.83], [6.78, 8.16, 9.46], [6.75, 2.74, 3.92], [8.64, 10.58, 10.18], [8.86, 8.65, 3.08], [2.71, 0.66, 10.33], [5.41, 1.11, 9.05], [0.56, 5.1, 5.13], [9.0, 6.28, 4.26], [5.79, 1.82, 6.56], [4.82, 8.66, 3.14]], "Zr": [[10.68, 3.52, 6.37], [3.14, 2.48, 0.86], [9.33, 6.13, 8.36], [6.53, 7.83, 6.45], [3.21, 4.76, 3.13], [6.26, 1.53, 2.22], [9.1, 10.3, 1.75], [8.92, 1.99, 4.11], [3.07, 5.34, 9.87], [6.2, 5.49, 8.66], [1.23, 0.7, 3.37]]}}, "density": {"method": "The volume that VASP's r²SCAN+rVV10 gave after the learned potential's quench.", "known_error": "It was 4% from the measured density (root mean square) in 45 oxide glasses and dense films.", "g_per_cm3": 4.59}, "thermal_conductivity": {"method": "Calculated by the harmonic theory of Allen and Feldman, in r²SCAN+rVV10 without spin, by our plane-wave PAW DFT code. That relaxed the cell's atoms again at its volume, to 0.003 eV/Å, and found its force constants by perturbation theory, at 500 eV and Γ. They were interpolated to 4×4×4 wavevectors, with the long-ranged forces of the Born charges. A mode's diffusivity sums its couplings to the others by the heat flux, and we gave that sum's delta function a Gaussian's standard deviation of 1.3 meV, which is four spacings of the lower half of the modes. The modes have Bose–Einstein statistics, and the structure is frozen at every temperature. Anharmonicity, the long free paths of sound waves, any electrons' heat and a film's interfaces are left out.", "known_error": "It usually reads low, and it failed its check on films. For about 55 bulk oxide glasses at room temperature, it gave a median 0.8 of the measured value, and 0.65 to 1.1 for eight in ten. About a quarter of those were measured as diffusivities, which we multiplied by our own heat capacities. For 19 oxide and nitride films the median was 0.8 too, but that range was 0.5 to 1.6, and it predicted the changes between one laboratory's films no better than assuming none. In–Zn and In–Ga–Zn oxides read 0.45 to 0.75, and no oxide of Hf or Zr could be checked. Other temperatures are nearly unchecked, and the cold values can be much lower still, as Si₃N₄'s was at 100 K.", "at_300_k_w_per_m_k": 1.08, "along_x_y_and_z_at_300_k_w_per_m_k": [1.1, 1.13, 1.01], "by_temperature_w_per_m_k": {"100 K": 0.449, "150 K": 0.68, "200 K": 0.856, "250 K": 0.985, "300 K": 1.08, "400 K": 1.2, "500 K": 1.27, "600 K": 1.31}}, "dielectric_response": {"method": "Perturbation theory in r²SCAN+rVV10 by our DFT code, on a shifted 2×2×2 mesh, with the ions' part from the harmonic modes at Γ. One soft mode can dominate that part in a cell.", "known_error": "These weren't themselves checked against measurements. In 356 oxide cells both constants were a median 2% above those of a method in VASP, whose static constant erred by about 25% against measured oxides. That one was 1.6 to 1.8 times too high for five of nine films with much La or Zr, and only 0.4 to 0.6 of the four highest measured constants, those of Nb₂O₅, SrTa₂O₆, LaLuO₃ and a bismuth borate.", "electronic_dielectric_constant": 3.48, "static_dielectric_constant": 12.4, "mean_born_charges_e": {"Al": 2.89, "Lu": 3.64, "O": -2.11, "Zr": 4.66}}, "run_times": ["r²SCAN+rVV10 relaxation, perturbation theory with a field and Allen–Feldman sums in our DFT code (103 atoms): 458 s on 16 vCPUs (AMD EPYC)."]}